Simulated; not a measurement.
{"formula": "TaV2", "space_group": "Fd-3m", "property": "the elastic constants, and the bulk, shear and Young's moduli", "method": {"name": "small strains, starting from the crystal as relaxed in vdW-DF-cx", "program": "VASP 6.6.1", "run_in": "vdW-DF-cx", "as_run": ["VASP strained the relaxed crystal, in vdW-DF-cx."], "in_general": "The cell is strained slightly along each independent direction, its atoms are relaxed, and the elastic constants are read from the stresses, in the ground state's own method and magnetic order. The moduli are Hill's means for a dense polycrystal at 0 K. They say how a perfect crystal gives at first, and nothing of when it yields or breaks. Our DFT code, VASP or ABINIT gives the forces and stresses, and our own scripts fit the constants to them. Outside our DFT code they also relax the atoms, and they correct VASP's stress for its cutoff."}, "notes": ["VASP strained the relaxed crystal, in vdW-DF-cx."], "structure": {"origin_choice": 2, "cell": {"a": 7.056}, "sites": [["Ta", "8a", 0.125, 0.125, 0.125], ["V", "16d", 0.5, 0.5, 0.5]], "relaxed_in": "vdW-DF-cx", "starting_structure": "a measured one from the Crystallography Open Database"}, "values": {"bulk_modulus_in_GPa": 210, "shear_modulus_in_GPa": 36, "Young's_modulus_in_GPa": 103}, "notes_on_the_results": {"notes": ["Elastic constants in GPa (atoms relaxed under strains of about 2%): C₁₁ = 270, C₁₂ = 180, C₄₄ = 31.3.", "A polycrystal, by Hill's mean: bulk modulus 210 GPa, shear modulus 36.2 GPa, Young's modulus 103 GPa, Poisson's ratio 0.42."]}, "run_times": {"this_calculation": ["The learned potential PET-OMat, finite-difference Hessian to precondition DFT's relaxation, 2 runs (6 atoms): 8 s each on 4 vCPUs (Intel Xeon).", "VASP, vdW-DF-cx relaxation in a fixed cell for the elastic constants, 2 runs (6 atoms, 14×14×14 k-mesh, 2 steps): 7.5 to 7.6 min each on 16 vCPUs (Intel Xeon).", "Together these used 4.0 vCPU-hours."]}}